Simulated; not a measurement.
{"formula": "La4Pd3Ge", "space_group": "Pmm2", "property": "relaxed structure and formation energy", "method": {"name": "r²SCAN", "program": "dft", "known_error": "On alloys and other crystals with few anions or none in our tests, it missed measured formation enthalpies by 0.05 eV per atom and volumes by 1.5% on average. Its competing phases and elements may have used any of our builds. Put on one zero, their energies agreed within 0.13 meV per atom in nine of ten, but about one magnetic run in fifty ended in another state."}, "notes": ["A learned potential took the relaxation's first steps, and DFT finished it. No distortion of lower symmetry was looked for, except any that an order of spins or orbitals brings, so the crystal may be unstable against one.", "The hull is built from a list of measured and predicted phases of these elements, in the same method. Most of those were relaxed by a learned potential and then loosely by DFT, which in a few left the potential's cell as it was.", "In our tests the cohesive energies of 22 transition metals missed by 0.4 eV per atom on average, and a compound carries its elements' errors in proportion.", "The states at the Fermi level are averaged over about 0.1 eV.", "A label such as La1 counts that element's sites, in the structure's order.", "The formation energy is relative to double hcp La, fcc Pd (ferromagnetic in r²SCAN, unlike the real metal; the moments lower that metal by about 10 meV per Pd atom) and diamond Ge.", "Our list of phases has no other structure of this formula, so none was compared."], "values": {"formation_energy_eV_per_atom": -0.863, "energy_above_hull_meV_per_atom": 26, "cohesive_energy_eV_per_atom": 4.85, "band_gap_eV": 0.0, "states_at_fermi_level_per_eV_per_atom": 0.68, "unenhanced_sommerfeld_coefficient_mJ_per_K2_per_mol_of_atoms": 1.6, "density_g_per_cm3": 7.51, "volume_Å3_per_atom": 26.17, "magnetic_order": "none", "dimensions_of_bonding": 3, "is_polar": true, "nearest_neighbours_Å": {"Pd–Ge": 2.9, "Pd–Pd": 2.96, "La–Pd": 3.1}, "neighbours": {"La1": "3 Pd (1 at 3.12 and 2 at 3.22 Å), 4 Ge at 3.12 Å and 6 La (2 at 3.82 and 4 at 4.00 Å)", "La2": "5 Pd at 3.12 Å, 2 Ge at 3.20 Å and 6 La (2 at 3.82 and 4 at 4.00 Å)", "La3": "7 Pd (4 at 3.11, 1 at 3.18 and 2 at 3.22 Å) and 6 La (2 at 3.75 and 4 at 4.00 Å)", "La4": "6 Pd (4 at 3.10 and 2 at 3.21 Å), 1 Ge at 3.23 Å and 6 La (2 at 3.75 and 4 at 4.00 Å)", "Pd1 and Pd2": "2 Pd at 2.96 Å and 7 La at 3.10 to 3.22 Å", "Pd3": "2 Ge at 2.90 Å and 7 La (4 at 3.12, 1 at 3.18 and 2 at 3.22 Å)", "Ge": "2 Pd at 2.90 Å and 7 La (4 at 3.12, 2 at 3.20 and 1 at 3.23 Å)"}, "lowest_mixture_of_other_formulas": [{"formula": "LaPd", "space_group": "Cmcm", "share_of_atoms": 0.688, "formation_energy_eV_per_atom": -0.844, "structure_is_from": "the Materials Project"}, {"formula": "La4Ge3", "space_group": "I-43d", "share_of_atoms": 0.219, "formation_energy_eV_per_atom": -0.974, "structure_is_by_analogy": true}, {"formula": "LaPdGe", "space_group": "Pnma", "share_of_atoms": 0.094, "formation_energy_eV_per_atom": -1.019, "structure_is_by_analogy": true}], "energy_above_that_mixture_meV_per_atom": 26}, "structure": {"cell": {"a": 4.134, "b": 4.506, "c": 11.24}, "sites": [["La", "1a", 0, 0, 0], ["La", "1b", 0, 0.5, 0.2742], ["La", "1c", 0.5, 0, 0.5031], ["La", "1d", 0.5, 0.5, 0.7699], ["Pd", "1a", 0, 0, 0.7223], ["Pd", "1b", 0, 0.5, 0.5513], ["Pd", "1c", 0.5, 0, 0.2198], ["Ge", "1d", 0.5, 0.5, 0.0568]], "relaxed_in": "r²SCAN", "before_relaxation": {"source": "a calculated one from the Alexandria database", "space_group": "Pmm2", "cell": {"a": 4.13, "b": 4.534, "c": 11.234}, "sites": [["La", "1a", 0, 0, 0], ["La", "1b", 0, 0.5, 0.2754], ["La", "1c", 0.5, 0, 0.5038], ["La", "1d", 0.5, 0.5, 0.7723], ["Pd", "1a", 0, 0, 0.7223], ["Pd", "1b", 0, 0.5, 0.551], ["Pd", "1c", 0.5, 0, 0.2199], ["Ge", "1d", 0.5, 0.5, 0.0577]]}}, "notes_on_the_results": {"notes": ["The relaxed crystal is itself among the listed phases, one from Alexandria.", "No lower state came from starting with parallel or opposed spins."]}, "run_times": {"relaxation_and_ground_state": ["The learned potential PET-MAD, first guess at the structure, which DFT may not use (8 atoms): 13 s on 4 vCPUs (AMD EPYC).", "r²SCAN single point, 10 runs (8 atoms): from 19 s (168 k-points, light settings) to 48 s (432 k-points) on 4 vCPUs (AMD EPYC), summing to 5.7 min.", "r²SCAN single point, 2 runs (16 atoms, 96 k-points, spin-polarised, light settings): 34 to 45 s each on 16 vCPUs (AMD EPYC).", "r²SCAN relaxation, 2 runs (8 atoms, 5 steps): 14 s (192 k-points) and 27 s (432 k-points) on 16 vCPUs (AMD EPYC).", "r²SCAN single point with band energies (8 atoms, 240 k-points, bands at 219 k-points): 19 s on 16 vCPUs (AMD EPYC).", "Together these used 61 vCPU-minutes."]}}